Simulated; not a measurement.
{"formula": "Cu2GeS3", "space_group": "Imm2", "property": "effective masses", "method": {"name": "HSE06 with spin–orbit coupling and without phonons, as the bare bands' conductivity masses, averaged over each edge's carriers at 300 K", "program": "dft"}, "notes": ["Coordinates of k are in the reciprocal axes of the conventional cell.", "The remaining notes are on the crystal's structure and ground state.", "r²SCAN puts Cu's and Ag's filled d levels too high, so such a compound's gap is typically 0.6 to 1.1 eV too narrow, and can close."], "caution": "Some of these results are doubtful; see the notes after them.", "values": {"electron_mass_mₑ": 0.32, "electron_mass_in_the_lightest_direction_mₑ": 0.18, "electron_mass_in_the_heaviest_direction_mₑ": 0.54, "electron_density_of_states_mass_mₑ": 0.71, "effective_density_of_conduction_states_at_300_K_per_cm3": 1.5e+19, "hole_mass_mₑ": 0.58, "hole_mass_in_the_lightest_direction_mₑ": 0.25, "hole_mass_in_the_heaviest_direction_mₑ": 43, "hole_density_of_states_mass_mₑ": 1.4, "effective_density_of_valence_states_at_300_K_per_cm3": 4.3e+19}, "structure": {"cell": {"a": 3.748, "b": 11.104, "c": 5.277}, "sites": [["Cu", "4d", 0, 0.3334, 0], ["Ge", "2a", 0, 0, 0.0305], ["S", "2b", 0, 0.5, 0.2591], ["S", "4d", 0, 0.1678, 0.2563]], "relaxed_in": "r²SCAN", "starting_structure": "a calculated one from the Materials Project"}, "ground_state": {"method": "r²SCAN", "program": "dft", "energy_above_hull_meV_per_atom": 11, "magnetic_order": "none"}, "notes_on_the_results": {"notes": ["Electrons at 300 K, from the DFT code's levels in HSE06, with spin–orbit coupling. The sums are on a k-mesh of 29,120 points, which is filled where there are carriers. HSE06's levels were found at 196 distinct points, and give a gap of 0.65 eV. Of the electrons, 84% lie in two valleys near k = (0, 1, 0.27) and 16% in one valley at Γ, at the same level.", "Over all their valleys, the conductivity mass is 0.18 mₑ along a, 0.54 along c and 0.54 along b, with a harmonic mean of 0.32. The density-of-states mass is 0.71 mₑ, and so the complexity factor is 3.2, which is that mass over the conductivity mass's harmonic mean in all three directions, both unrounded, to the power 3/2. Among the calculated states within 0.1 eV of the edge and the valleys within 0.2 eV, the next band lies at least 2.10 eV higher at the same wavevector.", "HSE06 can misplace one valley against another by 0.1 eV. The assured values, the least that are left with any one moved that far, though none beyond 0.2 eV is moved towards the edge, are 0.24 mₑ for the density-of-states mass and 1.0 for the complexity factor. With such a move either way, of the farther valleys too, or with none, the conductivity mass is estimated at 0.15 to 0.19 mₑ in whichever direction is then lightest, and 0.45 to 0.68 in the heaviest.", "Holes at 300 K, from the DFT code's levels in HSE06, with spin–orbit coupling. The sums are on a k-mesh of 11,520 points, which is filled where there are carriers. HSE06's levels were found at 190 distinct points, and give a gap of 0.65 eV. The holes lie in one valley at Γ.", "Over all their valleys, the conductivity mass is 0.25 mₑ along a, 0.83 along c and 43.1 along b, with a harmonic mean of 0.58. The density-of-states mass is 1.43 mₑ, and so the complexity factor is 3.9, which is that mass over the conductivity mass's harmonic mean in all three directions, both unrounded, to the power 3/2. Among the calculated states within 0.1 eV of the edge, the next band lies at least 0.25 eV lower at the same wavevector."], "on_the_method": {"known_error": "We have no test on so narrow a gap, and in our tests on 15 crystals without moments and with gaps over 1 eV, HSE06's electron masses were typically 10% from the measured ones, while holes' are less sure."}}, "run_times": {"this_property": ["HSE06 single point with band energies, 2 runs (6 atoms, 135 k-points): 55 s (bands at 2 k-points) and 65 s (bands at 4 k-points) on 16 vCPUs.", "HSE06 single point (6 atoms, 135 k-points): 24 s on 16 vCPUs (Intel Xeon).", "r²SCAN single point with band energies, 2 runs (6 atoms, 48 k-points, bands at 64 k-points): 9 s each on 4 vCPUs (AMD EPYC).", "HSE06+SOC single point with band energies, 30 runs (6 atoms, 72 k-points): from 97 s (bands at 1 k-point) to 23 min (bands at 18 k-points) on 16 vCPUs, summing to 2.9 h.", "Together these used 48 vCPU-hours."]}}